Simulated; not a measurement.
{"formula": "CaNi2RhB", "space_group": "P4/mmm", "property": "Bader charges", "method": {"name": "r²SCAN, with Bader's analysis of the density", "program": "our DFT code", "known_error": "In our tests on over 100 crystals, our DFT code's and VASP's mean charges of an element differed by 0.01 e in the median, and by about 0.3 e at most, in perchlorates, where our DFT code's match a calculation with all the electrons."}, "notes": ["A Bader charge is not an oxidation state: in a salt it's usually smaller, and in an alloy it also counts how the atoms share the space.", "Our own script averages the atoms' charges, and gives any maximum of the density on a bond between two like atoms of a non-metal or metalloid to those atoms.", "Electrons between the atoms, as in an electride, count as an atom's unless the density has a maximum there."], "structure": {"cell": {"a": 3.979, "c": 4.135}, "sites": [["Ca", "1a", 0, 0, 0], ["Ni", "2e", 0, 0.5, 0.5], ["Rh", "1c", 0.5, 0.5, 0], ["B", "1d", 0.5, 0.5, 0.5]], "relaxed_in": "r²SCAN", "starting_structure": "a calculated one from the Alexandria database"}, "values": {"mean_charges_e": {"Ca": 1.3, "Ni": -0.16, "Rh": -0.62, "B": -0.36}, "mean_basin_volumes_Å3": {"Ca": 11.4, "Ni": 13.8, "Rh": 18.5, "B": 7.8}}, "ground_state": {"method": "r²SCAN", "program": "our DFT code", "energy_above_hull_meV_per_atom": 73, "magnetic_order": "none"}, "run_times": {"this_property": ["Our DFT code, r²SCAN single point with Bader charges (5 atoms, 1,296 k-points): 18 s on 4 vCPUs (AMD EPYC)."]}}